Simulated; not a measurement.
{"formula": "Rb2Pd3Se4", "space_group": "Fddd", "property": "point defect", "of": {"defect": "N on Se's site"}, "method": {"name": "HSE06 supercell at one k-point, with the atoms held where r²SCAN+rVV10 left them after a search in PBEsol, and corrected for its size", "program": "VASP 6.6.1, with our DFT code for the band gap and the permittivities, and pydefect 0.10.1 for the correction"}, "notes": ["Charges from +1 to −1 were calculated, in a supercell of 54 atoms whose images lie 11.0 Å apart. There, at one mean-value k-point, away from Γ, VASP relaxed ten defect structures with PBEsol, and then, with r²SCAN+rVV10, the best at each charge that the defect held. A relaxation stops, often at its first step in the second functional, once it is predicted to gain under 4 meV more in the first or 8 meV in the second, and that gain is counted. One that runs out of steps may have up to 50 meV left. The size correction (after Kumagai and Oba) uses a static permittivity of 8.7 to 10.7 by axis.", "Only the nearest neighbours are listed, so longer bonds may be left out."], "caution": "Some of these results are doubtful; see the notes after them.", "structure": {"origin_choice": 2, "cell": {"a": 6.36, "b": 11.051, "c": 26.861}, "sites": [["Rb", "16g", 0.125, 0.125, 0.5502], ["Pd", "8a", 0.125, 0.125, 0.125], ["Pd", "16g", 0.125, 0.125, 0.3746], ["Se", "32h", 0.1217, 0.2914, 0.0637]], "relaxed_in": "r²SCAN+rVV10", "starting_structure": "a calculated one from the Materials Project"}, "values": {"host_band_gap_eV": 1.63, "stable_charges": [0, -1], "transition_levels": [{"charges": "0/-1", "above_valence_band_eV": 1.1, "below_conduction_band_eV": 0.53}]}, "ground_state": {"method": "r²SCAN+rVV10", "program": "our DFT code", "energy_above_hull_meV_per_atom": 0, "magnetic_order": "none"}, "notes_on_the_results": {"notes": ["VASP then ran HSE06 on four of the defect's structures and on the perfect cell, with the atoms held. Those are the states that were stable in r²SCAN or might become so, and the hybrid hasn't tested any other charge. The valence-band top is the perfect cell's highest level, moved by r²SCAN's step from its k-point to the true top, and the gap of 1.6 eV is HSE06's by our DFT code.", "As the Fermi level rises through the gap, the defect's charge goes from 0 to −1. (0/−1) lies 1.10 eV above the valence-band top and 0.53 eV below the conduction-band bottom. No positive state was found to be stable in the gap (though the crossing (+1/0) lies only 0.16 eV inside the valence band).", "Counting from the valence-band top, the study from r²SCAN+rVV10's energies, in the same gap, has (+1/0) at 0.06 eV; (0/−1) at 0.99 eV.", "At a charge of −1, it has 3 Pd at 2.03 Å, where Se had 3 Pd at 2.47 Å, and lies 0.5 Å off the site, and one Rb atom has moved 0.8 Å towards the defect's site. At a charge of 0, with one unpaired electron and 57% of the atoms' spin on one N, it has 3 Pd at 1.97 Å, where Se had 3 Pd at 2.47 Å, and lies 0.7 Å off the site.", "At a charge of +1, HSE06 leaves a force of 0.9 eV/Å, net of any in the perfect cell, on an atom of a localised state that misses being stable by 0.16 eV, so that state might gain up to some tenths of an eV by relaxing.", "The remaining notes are on the crystal's structure and ground state.", "At its size, the gap in r²SCAN+rVV10 is typically 20 to 40% too narrow, by our tests, and can be under half the real one."], "on_the_method": {"known_error": "Only two deep acceptors' levels were checked, which were 0.06 and 0.13 eV deeper than measured."}}, "run_times": {"this_property": ["Our DFT code, r²SCAN single point, 2 runs (18 atoms): 17 s (20 k-points) and 32 s (96 k-points) on 4 vCPUs (AMD EPYC).", "Our DFT code, r²SCAN single point with band energies, 3 runs (18 atoms, 20 k-points): from 12 s (bands at 34 k-points) to 15 s (bands at 43 k-points) on 16 vCPUs (AMD EPYC), summing to 40 s.", "Our DFT code, HSE06 single point with band energies (18 atoms, 50 k-points, bands at 4 k-points): 5.9 min on 32 vCPUs (AMD EPYC).", "Our DFT code, r²SCAN single point with band energies (18 atoms, 75 k-points, bands at 4 k-points): 14 s on 4 vCPUs (AMD EPYC).", "Our DFT code, r²SCAN DFPT Γ-point phonons, permittivity and Born charges with their ground state (18 atoms, 75 k-points, further k-points of its own for the field's response): 2.0 min on 16 vCPUs (AMD EPYC).", "pydefect, finite-size charge corrections, 19 runs: 1 to 4 s each on 4 vCPUs (AMD EPYC), summing to 46 s.", "Its runs, timed or not, include those on the perfect crystal, and the semilocal search for the defect's structures."]}}